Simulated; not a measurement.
{"property": "capture of carriers at a defect's level", "host": "wurtzite AlN", "formula": "AlN", "space_group": "P6_3mc", "defect": "Li on a site of Al next to Si on a site of Al", "symbol": "Li_Al–Si_Al", "level": "(0/-1)", "series": ["Capture at the levels of Li_Al–Si_Al in wurtzite AlN", "Capture at the (0/-1) level of Li_Al in wurtzite AlN, alone and with a neighbouring defect", "Capture at the (0/-1) level of Si_Al in wurtzite AlN, alone and with a neighbouring defect"], "method": "Every value is calculated by DFT, and not measured, in our plane-wave PAW DFT code. Each is under its method's name: the screened hybrid HSE06; DD-r²SCAN, which is r²SCAN with a share of 1/ε∞ = 0.236 of unscreened exact exchange; the middle-range hybrid HISS; or plain r²SCAN, whose gap is too narrow. The cell has 160 sites, on r²SCAN's lattice, with one mean-value k-point and smooth cutoffs centred on 480 eV (HSE06 and HISS) and 510 eV (DD-r²SCAN and r²SCAN). Each charge's start came from a search of many sites, shapes and spins in r²SCAN and HSE06, on an earlier build. HSE06 relaxed those starts. To find two states that a downhill path joins, one charge's structure is then given the other charge and relaxed. Each method relaxed both states at those spins, and followed each along the line through the minima, with closed shells kept unpolarised. Lower electronic states were searched for at both minima's structures, and not at the other points. The points take a looser SCF tolerance than the default, which moved a test's energy by under 0.2 meV. Where the carrier leaves its orbital on the defect, the difference of the two curves is extended as a straight line. Levels have Kumagai and Oba's correction (Phys. Rev. B 89, 195205), and count from that method's own band edges. The ions beyond the cell are added, as a second vibration that a point charge displaces, to the relaxation energies, Huang–Rhys factors, light, barriers and cross-sections. Cross-sections follow Alkauskas, Yan and Van de Walle (Phys. Rev. B 90, 075202), on each method's anharmonic curves. All take HSE06's electron–phonon coupling with the bands within 26 meV of the edge, uncorrected for the cell's charge, and a point charge's Sommerfeld factor at HSE06's harmonic mean mass. That analysis is by our own code. There is no spin–orbit coupling, dispersion term, vibrational entropy or narrowing of the gap by vibrations.", "lab_check": {"result": "This kind missed most of the marks that were set before it was compared with measurements. Only its levels passed. The figures are HSE06's, mostly for Si, Ge and GaN, and no gate oxide or silicon nitride was checked.", "levels": "Passed in HSE06 and DD-r²SCAN, and missed in the other two. 55 of 57 were found, and missed by 0.13 eV on average (10% of the gap), and by up to 0.67. DD-r²SCAN's missed by 0.13, HISS's by 0.18 and r²SCAN's by 0.28. Differences within a host missed by 0.14 eV, which is 90% of their mean size, though those over 0.2 eV had the right sign in 93% of pairs. The only three in oxides (Ga₂O₃ and ZnO) were all about 0.4 eV too shallow (34 to 71% of their depth). HSE06's gaps of GaN and AlN are 8% too narrow, and the other hybrids' 5 to 16% too wide. Oxides' gaps may be further off.", "relaxation_energies": "Missed. 20 were too large by 0.17 eV on average (53% of the measured mean), as an offset and not a factor, and the other hybrids' were larger still. In GaN about 0.07 eV of that comes from how the measured ones are defined. Changes within a host were good to 28%, and those over 0.1 eV had the right sign in 96% of pairs. Ten phonon energies were 37% too low, largely as they leave out the ions beyond the cell.", "light": "Missed. All 16 energies were too low, by 0.45 eV on average (17%; DD-r²SCAN's missed by 12% and HISS's by 11%) and by up to 1.3 in ZnO, though changes over 0.2 eV within a host all had the right sign. Ten widths in GaN were within 11% on average, but their order was unreliable.", "cross_sections": "Missed badly. 30 of 44 got a value. The 16 that release under three times their relaxation energy were off by a median factor of 10, and by up to 10⁵. The other 14 were off by a median factor of about 6,000, and by up to 10¹⁰ or more, nearly all too low, as were all 7 at attractive centres.", "barriers": "Missed. The cross-sections' own had a value for only 11, which missed by 0.02 eV on average, or as much as their size. Of the 16 classical barriers on the curves, 8 were under 0.1 eV, and the rest were 0.12 to 2.3 eV. So a high barrier or a small cross-section here doesn't show that the real capture is slow."}, "known_error": "A random sample, of 69 levels of 25 defects, was repeated in HSE06 in a cell about twice as large, at one k-point. In gaps over 2 eV the levels moved by 0.3% of the gap on average, the relaxation energies by 1.5% of their mean and the barriers by 5% of theirs. In narrower gaps those were 1.3%, 7% and 27%, the last mostly in a few cases. Cross-sections typically moved under twofold, but at worst by over 10⁵ (in Ge). By the later, fuller set of those repeats, about one in nine distances between the minima, and one in seven Huang–Rhys factors, moved by 10% or more. Searching 26 crossings in all coordinates changed their barriers by about 20% of their mean, and lowered 5 by over 0.1 eV. In a small cell, VASP's HSE06 repeated 172 sums of the two relaxation energies to 0.3% of their mean in the wider gaps, and to 0.5% in the narrower. In one more it ended in another electronic state, and was 55% higher. A barrier that rests on an extended curve is rough. Searching 61 defects again, with three times the random moves, found a lower state at 7 of their 183 stable charges (4%).", "definitions": "Q is the mass-weighted distance along the straight line from the higher charge's minimum (x = 0) to the lower's (x = 1). A charge's relaxation energy is its energy at the other's structure above its own minimum. Its phonon energy is from the cell's curvature along Q about that minimum, and its Huang–Rhys factor counts the phonons in its relaxation. A barrier on the curves is the least classical energy at which the two states meet, with the carrier at its band's edge. Tunnelling or a crossing off the line can make a real activation energy far lower, and a repulsive centre's field adds to it. Marcus's is (released − λ)²/4λ, for the mean relaxation energy λ, where the two are within twofold. A capture is inverted if it releases more than the final charge's relaxation energy. Light's energies are vertical ones, between the level and that band's edge. They're given where they lie in the gap and both charges keep the carrier on the defect, and don't show that it glows. A width is at half height, for a Gaussian. It takes one vibration along the line for all those in the cell, and so is narrower than they would give wherever soft and stiff ones both take part. A cross-section is for direct capture by many phonons alone, into one final structure, and is the coefficient over √(3kT/m), with the density-of-states mass. It leaves out capture through excited or hydrogen-like states, other vibrations, Auger capture and light, so a real one can be far larger. The carrier is taken to be in its band, though many oxides trap holes by themselves. A host's atom between the sites, with an empty site beside it, has sometimes just swung aside by about 1 Å, with its bonds whole. A small v is a vacancy.", "band_gap_eV": {"HSE06": 5.59, "DD-r²SCAN": 6.65, "HISS": 6.62, "r²SCAN": 4.91}, "level_above_valence_band_eV": {"HSE06": 1.34, "DD-r²SCAN": 1.88, "HISS": 1.81, "r²SCAN": 0.89}, "distance_between_the_minima_u½Å": {"HSE06": 1.17, "DD-r²SCAN": 1.21, "HISS": 1.25, "r²SCAN": 1.01}, "longest_move_of_an_atom_Å": {"HSE06": 0.25, "DD-r²SCAN": 0.26, "HISS": 0.27, "r²SCAN": 0.22}, "part_of_each_relaxation_energy_from_ions_beyond_the_cell_eV": 0.2, "states": [{"charge": 0, "net_spin_μB": 1, "structure_in_HSE06": "One Li lies on a 4-fold site of Al, with 4 N at 1.93 to 2.36 Å. One Si lies on a 4-fold site of Al, with 4 N at 1.71 to 1.80 Å. Those two atoms are 3.11 Å apart.", "relaxation_energy_eV": {"HSE06": 0.73, "DD-r²SCAN": 0.86, "HISS": 0.95, "r²SCAN": 0.53}, "phonon_energy_meV": {"HSE06": 59, "DD-r²SCAN": 61, "HISS": 63, "r²SCAN": 55}, "Huang_Rhys_factor": {"HSE06": 11.0, "DD-r²SCAN": 13.0, "HISS": 14.0, "r²SCAN": 7.8}}, {"charge": -1, "net_spin_μB": 0, "structure_in_HSE06": "One Li lies on a 4-fold site of Al, with 4 N at 2.00 to 2.10 Å. One Si lies on a 4-fold site of Al, with 4 N at 1.70 to 1.80 Å. Those two atoms are 3.12 Å apart.", "relaxation_energy_eV": {"HSE06": 0.9, "DD-r²SCAN": 0.98, "HISS": 1.04, "r²SCAN": 0.74}, "phonon_energy_meV": {"HSE06": 69, "DD-r²SCAN": 70, "HISS": 71, "r²SCAN": 69}, "Huang_Rhys_factor": {"HSE06": 12.0, "DD-r²SCAN": 13.0, "HISS": 14.0, "r²SCAN": 9.5}}], "electron_capture": {"reaction": "Li_Al–Si_Al(0) + e⁻ → Li_Al–Si_Al(-1)", "centre": "neutral", "energy_released_eV": {"HSE06": 4.25, "DD-r²SCAN": 4.76, "HISS": 4.81, "r²SCAN": 4.02}, "barrier_on_the_curves_eV": {"HSE06": "over 2.5", "DD-r²SCAN": "over 2.5", "HISS": "over 2.5", "r²SCAN": "over 2.5"}, "Marcus's_barrier_eV": {"HSE06": "over 2.5", "DD-r²SCAN": "over 2.5", "HISS": "over 2.5", "r²SCAN": "over 2.5"}, "emitted_light_eV": {"HSE06": 3.35, "DD-r²SCAN": 3.78, "HISS": 3.77, "r²SCAN": 3.28}, "its_width_at_0_K_eV": {"HSE06": 0.62, "DD-r²SCAN": 0.64, "HISS": 0.66, "r²SCAN": 0.59}, "absorbed_light_that_frees_the_carrier_eV": {"HSE06": 4.98, "DD-r²SCAN": 5.63, "HISS": 5.76, "r²SCAN": 4.55}, "doubts_on_the_cross_section": "In HSE06 the capture releases over three times its relaxation energy, where one vibration gives far too little, and other routes usually take over.", "direct_multiphonon_cross_section_at_300_K_cm²": {"HSE06": "under 1e-24", "DD-r²SCAN": "under 1e-24", "HISS": "under 1e-24", "r²SCAN": "under 1e-24"}, "in_HSE06": {"coupling_eV_per_u½Å": 0.0076, "coupling_taken_at": "Li_Al–Si_Al(-1)", "Sommerfeld_factor_at_300_K": 1.0}}, "hole_capture": {"reaction": "Li_Al–Si_Al(-1) + h⁺ → Li_Al–Si_Al(0)", "centre": "attractive", "energy_released_eV": {"HSE06": 1.34, "DD-r²SCAN": 1.88, "HISS": 1.81, "r²SCAN": 0.89}, "barrier_rests_on_an_extended_curve_in": "HSE06, DD-r²SCAN, HISS and r²SCAN", "barrier_on_the_curves_eV": {"r²SCAN": 0.09}, "Marcus's_barrier_eV": {"HSE06": 0.08, "DD-r²SCAN": 0.25, "HISS": 0.17, "r²SCAN": 0.03}, "emitted_light_eV": {"HSE06": 0.61, "DD-r²SCAN": 1.02, "HISS": 0.86, "r²SCAN": 0.35}, "its_width_at_0_K_eV": {"DD-r²SCAN": 0.55, "HISS": 0.6}, "absorbed_light_that_frees_the_carrier_eV": {"HSE06": 2.24, "DD-r²SCAN": 2.86, "HISS": 2.85, "r²SCAN": 1.63}, "doubts_on_the_cross_section": "A value over 2.7e-14 cm² passes what s-wave scattering allows at 300 K, so it only shows that the capture is very fast.", "direct_multiphonon_cross_section_at_300_K_cm²": {"HSE06": 5.3e-14, "DD-r²SCAN": 2.3e-15, "HISS": 2e-14, "r²SCAN": 2.1e-13}, "its_range_among_the_hybrids_in_decades": 1.4, "in_HSE06": {"coupling_eV_per_u½Å": 0.12, "coupling_taken_at": "Li_Al–Si_Al(0)", "Sommerfeld_factor_at_300_K": 16.0, "coefficient_at_300_K_cm³_per_s": 5e-07, "cross_section_cm²": {"150 K": 9.3e-14, "450 K": 4.6e-14}, "its_activation_energy_near_300_K_eV": -0.01}}, "agreement_between_methods": {"the_level_lies": {"in the gap's lower half": "HSE06, DD-r²SCAN, HISS and r²SCAN"}, "the_lower_barrier_on_the_curves_is": {"the hole's": "HSE06, DD-r²SCAN, HISS and r²SCAN"}, "the_electron's_capture_is": {"inverted": "HSE06, DD-r²SCAN, HISS and r²SCAN"}, "the_hole's_capture_is": {"inverted": "HSE06, DD-r²SCAN, HISS and r²SCAN"}, "range_of_λ_among_the_hybrids_as_percent_of_its_mean": 20}, "atoms_in_HSE06": {"orbital_that_takes_the_carrier": "By Löwdin's projections at x = 0.5 and one k-point, which can make like atoms differ, it has 61% on N7 (mostly p) and 6% on N6 (mostly p), and 4% on the half of the atoms that is furthest from the defect.", "bonds_and_near_distances_that_change_most_Å_from_0_to_-1": ["N7–Li1 2.358 → 2.040", "N1–Li1 2.010 → 2.104", "Al1–N7 1.879 → 1.809", "Al3–N7 1.891 → 1.824", "N7–Al2 1.887 → 1.820", "N5–Li1 1.934 → 2.001"], "columns": "atom | place at x = 0, in Å from the defect's middle | move to x = 1, in Å | moments at x = 0 and 1, in μB | Bader charges likewise", "nearest_atoms": ["Li1 | -0.79 1.34 -0.11 | -0.02 0.01 0.25 | 0.01 0.00 | 0.87 0.87", "Si1 | 0.79 -1.34 0.11 | 0.00 0.01 0.01 | 0.00 0.00 | 3.13 3.13", "N1 | 0.88 0.27 -0.46 | 0.01 -0.01 -0.01 | 0.02 0.00 | -2.42 -2.42", "N2 | -0.68 -2.19 -0.44 | 0.00 0.00 0.00 | 0.00 0.00 | -2.46 -2.46", "N3 | 2.25 -2.22 -0.43 | 0.00 0.00 0.00 | 0.00 0.00 | -2.46 -2.47", "N4 | 0.78 -1.36 1.91 | 0.00 0.00 0.00 | 0.00 0.00 | -2.46 -2.46", "N5 | -2.44 0.40 -0.48 | -0.01 0.00 -0.02 | 0.03 0.00 | -2.42 -2.44", "N6 | -0.78 3.25 -0.47 | 0.00 0.01 -0.02 | 0.04 0.00 | -2.42 -2.44", "N7 | -0.79 1.35 2.25 | 0.00 0.00 -0.07 | 0.65 0.00 | -1.84 -2.45", "Al1 | 0.82 0.43 2.59 | -0.07 0.04 0.00 | 0.03 0.00 | 2.48 2.48", "Al2 | -2.40 0.42 2.60 | 0.07 0.04 0.00 | 0.02 0.00 | 2.48 2.48", "Al3 | -0.79 3.21 2.60 | 0.00 -0.09 0.00 | 0.02 0.00 | 2.48 2.48"]}, "curves_in_HSE06": {"columns": "x | Q in u½Å | the cell's energy in eV above its own minimum, of Li_Al–Si_Al(0) | of Li_Al–Si_Al(-1). Brackets mark a point that the curve leaves out, as one charge's electrons are changing their state there or before it, and a dash one that wasn't obtained.", "points": ["-2.19 | -2.55 | 2.597 | 6.041", "-1.59 | -1.86 | 1.394 | 4.160", "-1.03 | -1.21 | 0.596 | 2.668", "-0.50 | -0.58 | 0.140 | 1.512", "0.00 | 0.00 | 0.000 | 0.703", "0.25 | 0.29 | 0.035 | 0.405", "0.50 | 0.58 | 0.140 | 0.184", "0.75 | 0.88 | 0.310 | 0.047", "1.00 | 1.17 | 0.533 | 0.000", "1.43 | 1.67 | (0.794) | 0.154", "1.84 | 2.15 | – | 0.625", "2.23 | 2.61 | – | 1.434", "2.61 | 3.05 | – | 2.648"]}, "host_crystal": {"primitive_cell_Å": ["3.1071 0.0000 0.0000", "-1.5536 2.6908 0.0000", "0.0000 0.0000 4.9789"], "supercell_matrix": [[-4, 0, 0], [1, -2, 2], [2, 5, 0]], "nearest_image_Å": 12.4, "means_over_directions_in_r²SCAN": {"optical_permittivity": 4.24, "static_permittivity": 8.23, "mean_longitudinal_optical_phonon_meV": 113}, "masses_of_one_band_and_valley_in_HSE06": {"electron": {"density_of_states": 0.3, "harmonic_mean": 0.3}, "hole": {"density_of_states": 1.6, "harmonic_mean": 0.64}}}, "run_times": ["HSE06 relaxation and search for lower electronic states in our DFT code, 3 runs (160 atoms): 18 to 25 s each on one H100.", "HSE06 in our DFT code: both charges' relaxations, the points of both curves, and the searches for lower electronic states (160 atoms): 111 s on one H100.", "HSE06 relaxation of the perfect supercell, and band edges in the primitive cell, in our DFT code (160 atoms): 16 s on one H200.", "HSE06 electron–phonon couplings with the band edges in our DFT code (160 atoms): 84 s on one H100.", "DD-r²SCAN in our DFT code: both charges' relaxations, the points of both curves, and the searches for lower electronic states (160 atoms): 185 s on one H100.", "DD-r²SCAN relaxation of the perfect supercell, and band edges in the primitive cell, in our DFT code (160 atoms): 17 s on one H200.", "HISS in our DFT code: both charges' relaxations, the points of both curves, and the searches for lower electronic states (160 atoms): 157 s on one H100.", "HISS relaxation of the perfect supercell, and band edges in the primitive cell, in our DFT code (160 atoms): 34 s on one H200.", "r²SCAN in our DFT code: both charges' relaxations, the points of both curves, and the searches for lower electronic states (160 atoms): 477 s on 32 vCPUs (Intel Xeon 6975P-C).", "r²SCAN relaxation of the perfect supercell, and band edges in the primitive cell, in our DFT code (160 atoms): 12 s on one H200."]}